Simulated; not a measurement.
{"property": "adsorption energy", "adsorbate": "HCHO", "adsorbate_name": "formaldehyde", "adsorbate_formula": "CH2O", "surface": "Ru(0001), with a full layer of H in fcc hollows", "series": ["Adsorption of aldehydes and ketones on Ru(0001), with a full layer of H in fcc hollows, changing the groups on the carbonyl", "Adsorption of HCHO on Ru(0001), changing how the surface is ended"], "definition": "The energy of the slab with one adsorbate, less those of the relaxed clean slab and the free adsorbate, so that a negative one means binding. It has no zero-point, thermal or spin–orbit term.", "method": "Plane-wave PAW DFT, with a dipole correction and Gaussian smearing of 0.2 eV, extrapolated to none. r²SCAN+rVV10 relaxed the slabs at a cutoff of 570 eV with a shifted 2×2 mesh, and their energies are single points with a shifted 3×3 mesh. rev-vdW-DF2 and vdW-DF2 each relaxed the lowest structure and its references again, with no search of its own (so a looser form may be lower in it) and with the slab scaled to its own lattice, at 510 eV (570 for vdW-DF2). The free adsorbate is in a box, at Γ with 0.01 eV of smearing. The DFT code's cutoffs are the middle of a smooth edge, and its single points have its search for lower electronic states. The slab's runs have no spin.", "slab": "The slab was cut from the bulk crystal, with 4 atomic layers. The lowest 2 are held at the bulk's places. Its cell has 64 Ru and 16 H, and one adsorbate on one side, which is 0.99 per nm².", "search": "The learned potential PET-MAD with D3 and another learned potential proposed poses from 208 starts and 48 further moves. DFT took a few steps in 11 trials, and went on to relax 5. The search was for the whole molecule, and didn't look for its reactions, whose products may lie much lower. Starts were put in contact, so a barrier may lie between the gas and a structure here.", "known_errors": "This sort of face wasn't checked against measurements. On others r²SCAN+rVV10 mostly bound small adsorbates too strongly, with mean errors of 23% for atoms, radicals and CO on bare metals, 31% for other molecules there and 41% on bare conducting compounds. Against the RPA on its own structures, on Cu, Ru, Mo and TiN, r²SCAN+rVV10 bound molecules more strongly by 0.42 eV on average (44%, in 38 cases), and atoms and radicals by 0.45 eV (12%, in 17). rev-vdW-DF2 did so by 21% and 13%. In 70 random cases, two searches that were at least as thorough as this one differed by over 0.05 eV in five (by up to 1.2 eV, or about 50%), and in a sixth only one of them found a minimum with the molecule whole. So a lower structure is missed in a few per cent or more. In 25 cases, 1.3 to 2 times the area moved the energy by 0.02 eV on average (1%), and 0.19 at most. On ten metallic faces two more held layers moved CO's and O's energies by 0.06 eV on average (2%), and by 0.13 at most.", "adsorption_energy_eV": {"r²SCAN+rVV10": -0.24, "rev-vdW-DF2": -0.19, "vdW-DF2": -0.19}, "agreement": "The 3 functionals agree on the sign. They span 0.05 eV, or 21% of r²SCAN+rVV10's value.", "lower_product_from_another_start": {"about": "So in r²SCAN+rVV10 the whole adsorbate is at best metastable. The barrier to this wasn't calculated and may be high, and other products may lie lower.", "binding": "It has become CH3O (with H from the slab, bonded to the surface's Ru). Within the slab 3 Ru–H bonds opened.", "energy_from_the_same_zero_eV": {"r²SCAN+rVV10": -1.29, "rev-vdW-DF2": -1.1, "vdW-DF2": -0.98}}, "in_r²SCAN+rVV10": {"geometry": {"about": "A bond here is a distance within 0.4 Å of the sum of two covalent radii, or 0.3 Å with H.", "binding": "No atom of it is within bonding distance of the surface, and it has no ordinary hydrogen bond.", "pair_that_comes_nearest_to_a_bond_ang": {"adsorbate O to surface Ru": 3.26}, "height_of_its_lowest_O_over_the_outermost_Ru_ang": 3.26, "its_most_changed_bonds_free_and_adsorbed_ang": {"C–O": [[1.198, 1.201]], "C–H": [[1.109, 1.107], [1.109, 1.11]]}, "largest_move_in_the_slab_but_for_H_ang": {"Ru": 0.01}, "shortest_distance_to_its_periodic_images_ang": 8.78}, "parts_of_the_energy_eV": {"straining_the_slab": 0.01, "straining_the_adsorbate": 0.0, "joining_the_two_in_those_shapes": -0.25}, "rVV10's_term_within_the_whole_eV": -0.15, "bader_charges_e": {"net_on_the_adsorbate's_atoms": 0.0}, "dipole_of_the_free_adsorbate_debye": 2.3, "work_function_clean_and_covered_eV": [5.08, 4.61], "d_band_centre_of_the_clean_site_from_the_fermi_level_eV": {"Ru": -1.82}, "vibrations": {"about": "Harmonic and unscaled. The slab is fixed. Modes against the surface are rough, and those under 100 cm⁻¹ aren't listed.", "free_per_cm": [2906, 2856, 1813, 1530, 1265, 1194], "adsorbed_per_cm": [2923, 2849, 1793, 1515, 1257, 1192, 146, 131], "change_of_zero_point_energy_on_adsorption_eV": 0.03}, "other_relaxed_structures": [{"binding": "No atom of it is within bonding distance of the surface, and it has no ordinary hydrogen bond.", "energy_from_the_same_zero_eV": -0.21}], "structure": {"about": "In Å, from the slab's nearest atom, with z along the outward normal.", "cell_ang": [[10.788, 0.0, 0.0], [-5.394, 9.343, 0.0], [0.0, 0.0, 24.0]], "adsorbate": ["C -0.73 -0.62 2.71", "O -0.09 -1.52 2.24", "H -0.92 -0.53 3.79", "H -1.17 0.18 2.06"], "nearest_atoms_of_the_slab": ["H 0.00 0.00 0.00", "H -2.70 -0.04 0.02", "H -1.38 -2.39 0.01", "H 1.37 -2.39 0.02", "H -1.35 2.30 0.02", "Ru -1.35 0.74 -1.02", "Ru 0.00 -1.59 -1.01", "H 2.69 -0.04 0.02", "Ru -2.70 -1.59 -1.02", "H 0.00 -4.70 0.02", "H 1.35 2.30 0.02"]}}, "as_the_other_functionals_relaxed_it": {"rev-vdW-DF2": {"lattice_longer_by_percent": 0.5, "distance_from_its_O_to_Ru_ang": 3.42}, "vdW-DF2": {"lattice_longer_by_percent": 3.6, "distance_from_its_O_to_Ru_ang": 3.49}}, "orbital_levels_from_the_vacuum_eV": {"about": "An empty level within 1.2 eV of the vacuum is left out.", "r²SCAN+rVV10": {"free_adsorbate": {"highest_filled": -6.51, "lowest_empty": -2.29}}}, "runs_below": "They are those on the slab with its adsorbate, and any that ran out of memory. The references' had like inputs, and are left out with their warnings. The first steps were stopped after six on purpose, which the DFT code can call a failure.", "run_times": ["relaxations with a learned potential, and not DFT (84 atoms): 21 s on one shared H100.", "search for poses with the learned potential PET-MAD-S 1.6.0 and D3 (84 atoms): 868 s on 16 vCPUs (AMD EPYC).", "r²SCAN+rVV10 first steps from several poses in the DFT code, 4 runs (84 atoms): 636 to 1,251 s each on 8 vCPUs (Intel Xeon).", "r²SCAN+rVV10 relaxation, 3 runs (84 atoms): 62 to 250 s each on 8 vCPUs (AMD EPYC).", "r²SCAN+rVV10 forces at displaced structures, for vibrations, in the DFT code (84 atoms): 1,368 s on 8 vCPUs (AMD EPYC).", "r²SCAN+rVV10 single point, 5 runs (84 atoms): 264 to 1,036 s each on 8 vCPUs (AMD EPYC, Intel Xeon).", "rev-vdW-DF2 relaxation, 2 runs (84 atoms): 106 to 133 s each on 8 vCPUs (AMD EPYC).", "rev-vdW-DF2 single point, 2 runs (84 atoms): 102 to 121 s each on 8 vCPUs (AMD EPYC).", "vdW-DF2 relaxation, 2 runs (84 atoms): 145 to 368 s each on 8 vCPUs (AMD EPYC).", "vdW-DF2 single point, 2 runs (84 atoms): 81 to 114 s each on 8 vCPUs (AMD EPYC)."]}